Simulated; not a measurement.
{"series": "Dopants on 2% of the W sites of 2H-WSe₂ (3.2×10²⁰ cm⁻³)", "what_changes": "the dopant", "about": "These values are gathered from the members' own records, and the series may have further members that aren't given here. A pair of members is compared in the methods that have both. The methods disagree on it if two put it in opposite orders, each by more than any stated margin, and it's otherwise too close to tell if one is within that margin. Signs are counted likewise. A percentage is null where the mean size is within the margin. Agreement between methods doesn't show that they're right.", "quantities": [{"quantity": "free electrons for each dopant, with holes negative", "methods_and_checks": ["Plane-wave PAW calculations in VASP 6.6.1 (our patched build) of ordered supercells with the undoped lattice, on r²SCAN's structures (with rVV10 in a layered host), with no spin–orbit coupling. Our own script unfolds their bands onto the host's."], "members": [{"member": "V", "r²SCAN": -1.0, "TASK": -1.0, "LAK": -1.0}, {"member": "Nb", "r²SCAN": -1.0, "TASK": -1.0, "LAK": -1.0}, {"member": "Ta", "r²SCAN": -1.0, "TASK": -1.0, "LAK": -1.0}, {"member": "Re", "note": "It lowers its site's symmetry to the point group mm2. Another site or form lies close, and the other methods might prefer it. In r²SCAN, TASK and LAK it has a moment. In r²SCAN, TASK and LAK other states lie between the host's edges, so the cell's own gap is narrower.", "r²SCAN": 0.0, "TASK": 0.0, "LAK": 0.0}], "agreement": {"margin": 0.15, "all methods": {"on_each_member's_sign": {"agree": 3, "disagree": 0, "too_close_to_tell": 1}, "on_each_pair's_order": {"agree": 3, "disagree": 0, "too_close_to_tell": 3}}, "TASK against r²SCAN": {"on_each_member's_sign": {"agree": 3, "disagree": 0, "too_close_to_tell": 1}, "on_each_pair's_order": {"agree": 3, "disagree": 0, "too_close_to_tell": 3}, "mean_difference": 0.0, "mean_absolute_difference_as_percent_of_the_mean_size": 0.0, "mean_absolute_difference_in_changes_between_members_as_percent_of_their_mean_size": 0.0}, "LAK against r²SCAN": {"on_each_member's_sign": {"agree": 3, "disagree": 0, "too_close_to_tell": 1}, "on_each_pair's_order": {"agree": 3, "disagree": 0, "too_close_to_tell": 3}, "mean_difference": 0.0, "mean_absolute_difference_as_percent_of_the_mean_size": 0.0, "mean_absolute_difference_in_changes_between_members_as_percent_of_their_mean_size": 0.0}}}, {"quantity": "the change in the gap between the host's band edges, at the undoped lattice, in eV", "methods_and_checks": ["Plane-wave PAW calculations in VASP 6.6.1 (our patched build) of ordered supercells with the undoped lattice, on r²SCAN's structures (with rVV10 in a layered host), with no spin–orbit coupling. Our own script unfolds their bands onto the host's. None of these functionals has the carriers' dynamical screening, which narrows a real doped crystal's gap, and only the hybrid has part of their exchange. The gap's narrowing by carriers missed our check: for Si in β-Ga₂O₃ and Zn in GaAs, HSE06 gave only about 12% of that inferred from measurements, and the meta-GGAs about 5%. For 11 isovalent dopants in tetrahedral hosts and In₂O₃, HSE06's change of gap, with the lattice free, always had the measured sign, and a median error of 0.02 eV, or 18% (15 to 34% in the meta-GGAs). It missed our check on the differences between one host's dopants. The array's shape matters. For 147 dopants in two shapes of cell, scaled to one concentration, r²SCAN's change of gap differed by a median of 0.012 eV (28% of it), and for one in ten by over 0.04 eV, or more than its own size. The edges are the host's own, at Γ and at 0.54 of the way from Γ to K, and each is the mean of any states that the dopant splits, at one k-point of the cell. Its own states, a split-off one or another valley may lie further into the gap."], "members": [{"member": "V", "r²SCAN": -0.032, "TASK": -0.042, "LAK": -0.036}, {"member": "Nb", "r²SCAN": -0.023, "TASK": -0.03, "LAK": -0.026}, {"member": "Ta", "r²SCAN": -0.024, "TASK": -0.031, "LAK": -0.028}, {"member": "Re", "note": "It lowers its site's symmetry to the point group mm2. Another site or form lies close, and the other methods might prefer it. In r²SCAN, TASK and LAK it has a moment. In r²SCAN, TASK and LAK other states lie between the host's edges, so the cell's own gap is narrower.", "r²SCAN": 0.012, "TASK": 0.003, "LAK": 0.014}], "agreement": {"margin": 0.01, "all methods": {"on_each_member's_sign": {"agree": 3, "disagree": 0, "too_close_to_tell": 1}, "on_each_pair's_order": {"agree": 3, "disagree": 0, "too_close_to_tell": 3}}, "TASK against r²SCAN": {"on_each_member's_sign": {"agree": 3, "disagree": 0, "too_close_to_tell": 1}, "on_each_pair's_order": {"agree": 3, "disagree": 0, "too_close_to_tell": 3}, "mean_difference": -0.00825, "mean_absolute_difference_as_percent_of_the_mean_size": 36.3, "mean_absolute_difference_in_changes_between_members_as_percent_of_their_mean_size": 8.3}, "LAK against r²SCAN": {"on_each_member's_sign": {"agree": 4, "disagree": 0}, "on_each_pair's_order": {"agree": 3, "disagree": 0, "too_close_to_tell": 3}, "mean_difference": -0.00225, "mean_absolute_difference_as_percent_of_the_mean_size": 14.3, "mean_absolute_difference_in_changes_between_members_as_percent_of_their_mean_size": 14.3}}}, {"quantity": "the Fermi level's depth into the valence band, in eV", "methods_and_checks": ["Plane-wave PAW calculations in VASP 6.6.1 (our patched build) of ordered supercells with the undoped lattice, on r²SCAN's structures (with rVV10 in a layered host), with no spin–orbit coupling. Our own script unfolds their bands onto the host's. The rise of the absorption edge, or of the Fermi level over the valence edge, missed our check: for 10 donors in oxides and GaN, HSE06's was always above the measured one, by a median of 0.24 eV, or 82%, and the meta-GGAs' by 0.23 to 0.29 eV. It had the right order in 39 of the 41 pairs of one lab's samples that differ by over 0.05 eV. Between two shapes of cell, for 120 donors and acceptors in r²SCAN, the dopant's effect on the Fermi level differed by a median of 0.006 eV (2% of its depth), and for one in ten by over 0.04 eV (9%). Its effect on the mass differed by under 4% of the mass for nine in ten. "], "members": [{"member": "V", "r²SCAN": 0.169, "TASK": 0.172, "LAK": 0.175}, {"member": "Nb", "r²SCAN": 0.179, "TASK": 0.186, "LAK": 0.186}, {"member": "Ta", "r²SCAN": 0.176, "TASK": 0.182, "LAK": 0.183}], "agreement": {"margin": 0.03, "all methods": {"on_each_member's_sign": {"agree": 3, "disagree": 0}, "on_each_pair's_order": {"agree": 0, "disagree": 0, "too_close_to_tell": 3}}, "TASK against r²SCAN": {"on_each_member's_sign": {"agree": 3, "disagree": 0}, "on_each_pair's_order": {"agree": 0, "disagree": 0, "too_close_to_tell": 3}, "mean_difference": 0.00533, "mean_absolute_difference_as_percent_of_the_mean_size": 3.1, "mean_absolute_difference_in_changes_between_members_as_percent_of_their_mean_size": null}, "LAK against r²SCAN": {"on_each_member's_sign": {"agree": 3, "disagree": 0}, "on_each_pair's_order": {"agree": 0, "disagree": 0, "too_close_to_tell": 3}, "mean_difference": 0.00667, "mean_absolute_difference_as_percent_of_the_mean_size": 3.8, "mean_absolute_difference_in_changes_between_members_as_percent_of_their_mean_size": null}}}, {"quantity": "the holes' optical mass, in free electron masses", "methods_and_checks": ["Plane-wave PAW calculations in VASP 6.6.1 (our patched build) of ordered supercells with the undoped lattice, on r²SCAN's structures (with rVV10 in a layered host), with no spin–orbit coupling. Our own script unfolds their bands onto the host's. The masses missed our check against measured plasma energies: for 10 pairs of host and dopant, HSE06's median error was 32%, and the meta-GGAs' 19 to 34%. In HSE06, Mo in In₂O₃ got no mass, and counts as a miss. P in Ge was within 1%, Sn in In₂O₃ about 10% too light, C in GaAs 45% too heavy, and Nb in SrTiO₃ 65% too light. Two labs' masses for Al in ZnO themselves differ by a factor of 1.8. Between two shapes of cell, for 120 donors and acceptors in r²SCAN, the dopant's effect on the Fermi level differed by a median of 0.006 eV (2% of its depth), and for one in ten by over 0.04 eV (9%). Its effect on the mass differed by under 4% of the mass for nine in ten."], "members": [{"member": "V", "r²SCAN": 0.907, "TASK": 0.87, "LAK": 0.88}, {"member": "Nb", "r²SCAN": 0.878, "TASK": 0.836, "LAK": 0.85}, {"member": "Ta", "r²SCAN": 0.885, "TASK": 0.844, "LAK": 0.858}], "agreement": {"margin": 0.07, "all methods": {"on_each_member's_sign": {"agree": 3, "disagree": 0}, "on_each_pair's_order": {"agree": 0, "disagree": 0, "too_close_to_tell": 3}}, "TASK against r²SCAN": {"on_each_member's_sign": {"agree": 3, "disagree": 0}, "on_each_pair's_order": {"agree": 0, "disagree": 0, "too_close_to_tell": 3}, "mean_difference": -0.04, "mean_absolute_difference_as_percent_of_the_mean_size": 4.5, "mean_absolute_difference_in_changes_between_members_as_percent_of_their_mean_size": null}, "LAK against r²SCAN": {"on_each_member's_sign": {"agree": 3, "disagree": 0}, "on_each_pair's_order": {"agree": 0, "disagree": 0, "too_close_to_tell": 3}, "mean_difference": -0.0273, "mean_absolute_difference_as_percent_of_the_mean_size": 3.1, "mean_absolute_difference_in_changes_between_members_as_percent_of_their_mean_size": null}}}, {"quantity": "the holes' optical mass over that of the undoped host's rigid bands with as many, less one, in %", "methods_and_checks": ["Plane-wave PAW calculations in VASP 6.6.1 (our patched build) of ordered supercells with the undoped lattice, on r²SCAN's structures (with rVV10 in a layered host), with no spin–orbit coupling. Our own script unfolds their bands onto the host's. Between two shapes of cell, for 120 donors and acceptors in r²SCAN, the dopant's effect on the Fermi level differed by a median of 0.006 eV (2% of its depth), and for one in ten by over 0.04 eV (9%). Its effect on the mass differed by under 4% of the mass for nine in ten."], "members": [{"member": "V", "r²SCAN": 7.0, "TASK": 7.0, "LAK": 6.0}, {"member": "Nb", "r²SCAN": 3.0, "TASK": 3.0, "LAK": 3.0}, {"member": "Ta", "r²SCAN": 4.0, "TASK": 4.0, "LAK": 4.0}], "agreement": {"margin": 8.0, "all methods": {"on_each_member's_sign": {"agree": 0, "disagree": 0, "too_close_to_tell": 3}, "on_each_pair's_order": {"agree": 0, "disagree": 0, "too_close_to_tell": 3}}, "TASK against r²SCAN": {"on_each_member's_sign": {"agree": 0, "disagree": 0, "too_close_to_tell": 3}, "on_each_pair's_order": {"agree": 0, "disagree": 0, "too_close_to_tell": 3}, "mean_difference": 0.0, "mean_absolute_difference_as_percent_of_the_mean_size": null, "mean_absolute_difference_in_changes_between_members_as_percent_of_their_mean_size": null}, "LAK against r²SCAN": {"on_each_member's_sign": {"agree": 0, "disagree": 0, "too_close_to_tell": 3}, "on_each_pair's_order": {"agree": 0, "disagree": 0, "too_close_to_tell": 3}, "mean_difference": -0.333, "mean_absolute_difference_as_percent_of_the_mean_size": null, "mean_absolute_difference_in_changes_between_members_as_percent_of_their_mean_size": null}}}, {"quantity": "the scattering potential for holes, in eV Å³", "methods_and_checks": ["Plane-wave PAW calculations in VASP 6.6.1 (our patched build) of ordered supercells with the undoped lattice, on r²SCAN's structures (with rVV10 in a layered host), with no spin–orbit coupling. Our own script unfolds their bands onto the host's. The array folds host states near the valence edge onto each other, and the dopant's self-consistent potential mixes them. The scattering potential is the root-mean-square matrix element between those that first become nearly level, about 0.22 eV from the edge and 1.16 Å⁻¹ apart, times the cell's volume. Where a second band is nearly level at the same wavevector, the mean includes the element with it too, which may be zero by symmetry. In the Born approximation the rate of scattering between them goes as its square. It isn't a mobility, and says nothing of scattering between other states. It's left out where the dopant mixes them strongly with further levels. It hasn't been checked against measurements."], "members": [{"member": "V", "r²SCAN": 24.0, "TASK": 26.0, "LAK": 24.0}, {"member": "Nb", "r²SCAN": 17.0, "TASK": 19.0, "LAK": 17.0}, {"member": "Ta", "r²SCAN": 22.0, "TASK": 25.0, "LAK": 23.0}], "agreement": {"margin": 10.0, "all methods": {"on_each_member's_sign": {"agree": 3, "disagree": 0}, "on_each_pair's_order": {"agree": 0, "disagree": 0, "too_close_to_tell": 3}}, "TASK against r²SCAN": {"on_each_member's_sign": {"agree": 3, "disagree": 0}, "on_each_pair's_order": {"agree": 0, "disagree": 0, "too_close_to_tell": 3}, "mean_difference": 2.33, "mean_absolute_difference_as_percent_of_the_mean_size": 11.1, "mean_absolute_difference_in_changes_between_members_as_percent_of_their_mean_size": null}, "LAK against r²SCAN": {"on_each_member's_sign": {"agree": 3, "disagree": 0}, "on_each_pair's_order": {"agree": 0, "disagree": 0, "too_close_to_tell": 3}, "mean_difference": 0.333, "mean_absolute_difference_as_percent_of_the_mean_size": 1.6, "mean_absolute_difference_in_changes_between_members_as_percent_of_their_mean_size": null}}}]}